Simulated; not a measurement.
{"formula": "La2Sn2O7", "space_group": "Fd-3m", "property": "electronic permittivity and Born charges", "method": {"name": "HSE06 perturbation theory, with the ions held, on the structure from r²SCAN", "program": "dft", "known_error": "In our tests of HSE06 on 19 crystals without moments, the electronic permittivity was typically 2% from the measured one, and at worst 35% too low."}, "notes": ["The indices and the reflectance, at normal incidence, hold well below the gap and above the vibrations, and the polarisability is by Clausius and Mossotti's relation.", "Tensors have x along a and y in the plane of a and b, and a Born tensor is that of the atom at its site's listed position, with a row for each direction of the field. An element's sites are numbered in the structure's order.", "The structure's stability wasn't tested in HSE06.", "The values leave out spin–orbit coupling.", "The remaining notes are on the crystal's structure and ground state.", "The gap in r²SCAN is typically 20 to 30% too narrow, by our tests."], "values": {"electronic_permittivity": 3.98, "refractive_index": 1.99, "principal_refractive_indices": [1.995, 1.995, 1.995], "birefringence": 0.0, "reflectance_below_the_gap": 0.11, "electronic_polarisability_Å3_per_formula_unit": 18.4, "electronic_permittivity_tensor": [[3.98, 0, 0], [0, 3.98, 0], [0, 0, 3.98]], "born_charges_e": [{"site": "La", "mean": 4.1, "tensor": [[4.1, 0.19, 0.19], [0.19, 4.1, 0.19], [0.19, 0.19, 4.1]]}, {"site": "Sn", "mean": 4.26, "tensor": [[4.26, -0.2, -0.2], [-0.2, 4.26, -0.2], [-0.2, -0.2, 4.26]]}, {"site": "O1", "mean": -2.78}, {"site": "O2", "mean": -2.32, "tensor": [[-2.22, 0, 0], [0, -2.37, -0.35], [0, -0.35, -2.37]]}]}, "structure": {"origin_choice": 2, "cell": {"a": 10.728}, "sites": [["La", "16c", 0, 0, 0], ["Sn", "16d", 0.5, 0.5, 0.5], ["O", "8a", 0.125, 0.125, 0.125], ["O", "48f", 0.4201, 0.125, 0.125]], "relaxed_in": "r²SCAN", "starting_structure": "a calculated one from the Materials Project"}, "ground_state": {"method": "r²SCAN", "program": "dft", "energy_above_hull_meV_per_atom": 0, "magnetic_order": "none"}, "run_times": {"this_property": ["HSE06 single point (22 atoms, 2×2×2 k-mesh): 32 s on 16 vCPUs (AMD EPYC).", "HSE06 DFPT permittivity and Born charges with their ground state (22 atoms, 2×2×2 k-mesh, 4×4×4 k-mesh for the field's response in a reduced basis, 2×2×2 k-mesh for the exact exchange in that response): 12 min on 16 vCPUs (AMD EPYC).", "Together these used 3.4 vCPU-hours."]}}